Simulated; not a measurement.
{"formula": "Hf3ZrCo2", "space_group": "Pmc2_1", "property": "relaxed structure and formation energy", "method": {"name": "r²SCAN", "program": "dft", "known_error": "On alloys and other crystals with few anions or none in our tests, it missed measured formation enthalpies by 0.05 eV per atom and volumes by 1.5% on average. Its competing phases and elements may have used any of our builds. Put on one zero, their energies agreed within 0.13 meV per atom in nine of ten, but about one magnetic run in fifty ended in another state."}, "notes": ["A learned potential took the relaxation's first steps, and DFT finished it. No distortion of lower symmetry was looked for, except any that an order of spins or orbitals brings, so the crystal may be unstable against one.", "The values with spin–orbit coupling rest on a further run, with no atom moved. All the others leave it out.", "The hull is built from a list of measured and predicted phases of these elements, in the same method. Most of those were relaxed by a learned potential and then loosely by DFT, which in a few left the potential's cell as it was.", "In our tests the cohesive energies of 22 transition metals missed by 0.4 eV per atom on average, and a compound carries its elements' errors in proportion.", "The states at the Fermi level are averaged over about 0.1 eV.", "A label such as Hf1 counts that element's sites, in the structure's order.", "The formation energy is relative to hcp Hf, ω-Zr (lower in r²SCAN than its usual form) and ferromagnetic fcc Co (lower in r²SCAN than its usual form).", "Our list of phases has no other structure of this formula, so none was compared.", "r²SCAN puts the magnetic metals Cr, Fe and Co too low in energy beside many of their compounds, so one that has been made can seem unstable, most of all where that element is among its competing phases. In our tests, the formation energies of CoSb, Co₂P, Zr₂Co, HfCo₂, FeGe, FeSi and Cr₃Si lay about 0.1 to 0.2 eV per atom above measured ones, but those of Pt's alloys with Cr or Fe (CrPt₃, FePt, FePt₃ and Fe₃Pt) lay about as far below."], "structure": {"cell": {"a": 4.387, "b": 7.799, "c": 6.338}, "sites": [["Hf", "2a", 0, 0.077, 0], ["Hf", "2a", 0, 0.335, 0.366], ["Hf", "2b", 0.5, 0.1629, 0.66], ["Zr", "2b", 0.5, 0.4191, 0.0251], ["Co", "2a", 0, 0.3328, 0.7658], ["Co", "2b", 0.5, 0.1633, 0.2591]], "relaxed_in": "r²SCAN", "before_relaxation": {"source": "a calculated one from the Alexandria database", "space_group": "Pmc2_1", "cell": {"a": 4.411, "b": 7.826, "c": 6.368}, "sites": [["Hf", "2a", 0, 0.0766, 0], ["Hf", "2a", 0, 0.3344, 0.3663], ["Hf", "2b", 0.5, 0.1638, 0.6609], ["Zr", "2b", 0.5, 0.4202, 0.0262], ["Co", "2a", 0, 0.334, 0.7661], ["Co", "2b", 0.5, 0.1612, 0.2606]]}}, "values": {"formation_energy_eV_per_atom": -0.214, "energy_above_hull_meV_per_atom": 68, "cohesive_energy_eV_per_atom": 5.92, "band_gap_eV": 0.0, "states_at_fermi_level_per_eV_per_atom": 0.76, "unenhanced_sommerfeld_coefficient_mJ_per_K2_per_mol_of_atoms": 1.79, "density_g_per_cm3": 11.4, "volume_Å3_per_atom": 18.07, "magnetic_order": "none", "formation_energy_with_spin_orbit_eV_per_atom": -0.222, "band_gap_with_spin_orbit_eV": 0.0, "states_at_fermi_level_with_spin_orbit_per_eV_per_atom": 0.76, "dimensions_of_bonding": 3, "is_polar": true, "nearest_neighbours_Å": {"Hf–Co": 2.49, "Zr–Co": 2.49}, "neighbours": {"Hf1": "5 Co (1 at 2.49, 2 at 2.82 and 2 at 3.26 Å), 8 Hf at 3.06 to 3.39 Å and 2 Zr at 3.46 Å", "Hf2": "4 Co (1 at 2.53, 2 at 2.66 and 1 at 2.67 Å), 4 Hf (1 at 3.07, 2 at 3.18 and 1 at 3.32 Å) and 4 Zr (2 at 3.08 and 2 at 3.15 Å)", "Hf3": "4 Co (1 at 2.54, 1 at 2.62 and 2 at 2.65 Å), 6 Hf (2 at 3.06, 2 at 3.15 and 2 at 3.18 Å) and 2 Zr at 3.06 and 3.37 Å", "Zr": "5 Co (1 at 2.49, 2 at 2.82 and 2 at 3.30 Å), 8 Hf at 3.06 to 3.46 Å and 2 Zr at 3.41 Å", "Co1": "5 Hf at 2.49 to 2.67 Å and 4 Zr (2 at 2.82 and 2 at 3.30 Å)", "Co2": "1 Zr at 2.49 Å and 8 Hf (6 at 2.54 to 2.82 and 2 at 3.26 Å)"}, "lowest_mixture_of_other_formulas": [{"formula": "HfCo", "space_group": "Pm-3m", "share_of_atoms": 0.667, "formation_energy_eV_per_atom": -0.412, "structure_is_from": "the Materials Project"}, {"formula": "HfZr2", "space_group": "P6/mmm", "share_of_atoms": 0.25, "formation_energy_eV_per_atom": -0.03, "structure_is_from": "OQMD"}, {"formula": "Hf", "share_of_atoms": 0.083}], "energy_above_that_mixture_meV_per_atom": 68}, "notes_on_the_results": {"notes": ["The relaxed crystal is itself among the listed phases, one from Alexandria.", "No lower state came from starting with parallel or opposed spins."]}, "run_times": {"relaxation_and_ground_state": ["The learned potential PET-OMat, first guess at the structure, which DFT may not use (12 atoms): 10 s on 4 vCPUs (AMD EPYC).", "r²SCAN single point, 2 runs (12 atoms): 30 s (200 k-points, light settings) and 47 s (54 k-points, spin-polarised) on 4 vCPUs (AMD EPYC).", "r²SCAN single point, 9 runs: from 21 s (12 atoms, 200 k-points, spin-polarised, light settings) to 89 s (24 atoms, 100 k-points, spin-polarised, light settings) on 16 vCPUs (AMD EPYC), summing to 5.7 min.", "r²SCAN relaxation (12 atoms, 168 k-points, 5 steps): 25 s on 16 vCPUs (AMD EPYC).", "r²SCAN single point with band energies (12 atoms, 200 k-points, bands at 198 k-points): 31 s on 16 vCPUs (AMD EPYC).", "r²SCAN single point with density of states (12 atoms, 108 k-points, 864-point k-mesh for the density of states): 24 s on 16 vCPUs (AMD EPYC).", "r²SCAN+SOC single point with density of states (12 atoms, 108 k-points, 864-point k-mesh for the density of states): 79 s on 16 vCPUs (AMD EPYC).", "Together these used 2.3 vCPU-hours."]}}